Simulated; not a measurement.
{"material": "amorphous SiO₂/largely crystalline HfO₂ with an oxide layer of 50% Nb and 50% Zr, at 10.9×10¹⁴ cations/cm²", "family": "thinner and thicker dipole layers between amorphous silica and largely crystalline hafnia", "design": {"dopant": "Zr", "codopant": "Nb", "share": 50, "cations": 12}, "added_cations_1e14_per_cm2": {"Nb": 5.44, "Zr": 5.44}, "method": "Learned potentials made this structure. NEP89 quenched the two films, and PET-MAD relaxed them, and then, with every mass set to 25 u, melted the middle of the stack at 5000 K, held it at 3200 K for 4.5 ps, cooled it to 1400 K in 9 ps and then to 100 K, and relaxed it. r²SCAN at 500 eV (PAW, Γ point, dipole correction) then relaxed it for up to 12 steps, towards 0.12 eV/Å. Atoms tagged 0 stayed where the potentials put them, and those tagged 2 moved as one body. The undoped stacks' and crystalline oxides' values were calculated beforehand in the DFT code, with the same PAW files. A threshold shift is the vacuum step of a blank, which is the same stack with a layer of HfO₂, less this stack's. The blank's layer has as many cations as this one. What HSE06 adds to the blank is taken from a blank with eight. No cell was tested for whether bonds still join the silica to the hafnia.", "check_against_measurements": "At this dose the method failed its check. With La, Al and Y, mean shifts from the blank were 0.37 V off, where predicting no shift gives 0.29, though the three came out in the measured order. From the stack with no layer, which wasn't the check's zero, they were 0.20 V off. The measured values were interpolated or scaled from other doses, and the other elements and quantities are unchecked at this one. No measured shift was compared for Nb. No measured shift was compared for Zr.", "limits": "There is no silicon channel, gate metal or fixed charge, and the layer was put at the interface by hand. The potentials have no explicit long-range electrostatics. PET-MAD's energies favour large dipoles more than r²SCAN's do, so it probably exaggerates differences between layers. The slab's free faces can set its gap. The melt's height is fixed by an assumed volume for each oxide, which the added thickness mostly repeats.", "note": "This is one small glass. Its step scatters from glass to glass by 0.6 to 1.2 V, depending on the layer, so only the mean of many is a prediction. A state's shares are as the DFT code divides it among the atoms, and another division would give other shares.", "zero_of_the_shifts": "The blank only adds HfO₂ to HfO₂, which should shift nothing, yet its vacuum step lies 0.41 ± 0.05 V from that of the stack with no layer, for an unknown cause. So the zero of these shifts is unsure by about that much, and those from the blank were mostly more negative than the measured ones. This layer's mean shift is negative from the blank and positive from the stack with no layer, so the calculation doesn't show which way it moves a threshold.", "threshold_shift_of_all_cells_V": {"mean": -0.252, "standard_error": 0.07, "cells": 127, "mean_from_the_stack_with_no_layer": 0.148}, "r2SCAN": {"vacuum_step_hafnia_less_silica_eV": -1.126, "slab_gap_eV": 2.92, "highest_filled_state_shares": {"Si": 0.0, "O": 0.94, "Hf": 0.05, "Nb": 0.0, "Zr": 0.0}, "lowest_empty_state_shares": {"Si": 0.0, "O": 0.32, "Hf": 0.03, "Nb": 0.63, "Zr": 0.02}, "threshold_shift_V": -0.327, "largest_force_left_eV_per_angstrom": 0.075, "dopants": {"Nb": {"effective_coordination_number": 4.57, "oxygen_bond_angstrom": 1.913, "share_of_its_oxygens_on_Si": 0.15, "share_of_its_oxygens_on_Hf": 0.54}, "Zr": {"effective_coordination_number": 5.5, "oxygen_bond_angstrom": 2.083, "share_of_its_oxygens_on_Si": 0.22, "share_of_its_oxygens_on_Hf": 0.59}}, "Si_O_Si_bridges": 43, "oxygens_on_one_Si": 10, "O_O_bonds": 0}, "structure_from_the_learned_potentials": {"cell_angstrom": [10.5, 10.5, 31.0], "elements": "Si O Si O O O O O O Si O O Si O O O Si O O O Si O O O Si O O O O O Si O Si Si Si Si Si Si O O O O O Si Si O O O Si O O Si O Si Si O O Si O Si O O O O Si O O O O O Si O O O O Hf O O O O Hf O O Hf O Hf Hf O O O O O Hf O Hf O Hf O Hf Hf Hf O Hf O Hf O Hf O Hf O O Hf O O Hf O Hf O O O O O O Hf Hf Hf Hf O O O O Hf O O O O O O O O O Hf O O O Nb Nb Nb O O O Zr O Zr Zr O O O O O O O O Zr Nb Zr O O O O O O O O O Zr O Nb Nb O O O O", "tags": "110101100111101110000000111110101111000111001001001010011001101110010001122221121222121211112112111212122211222112112211121112211222222211112212111111111111111111111111111111111111111", "positions_angstrom": [[9.846, 2.89, 10.526], [7.818, 10.038, 15.669], [9.562, 9.841, 6.584], [0.415, 8.426, 12.162], [8.583, 8.67, 5.976], [10.236, 2.351, 12.002], [1.896, 1.949, 13.578], [3.155, 3.699, 8.14], [9.185, 4.072, 5.88], [2.931, 5.407, 11.528], [4.452, 9.991, 10.281], [1.329, 0.296, 11.618], [0.142, 6.847, 11.974], [2.905, 9.26, 7.872], [4.783, 7.772, 9.178], [8.959, 4.275, 10.7], [3.599, 8.93, 9.338], [1.441, 1.63, 7.575], [7.373, 2.01, 6.059], [2.531, 6.176, 7.589], [7.741, 3.559, 6.511], [5.068, 5.57, 7.869], [2.299, 7.861, 5.649], [6.284, 1.317, 8.331], [0.661, 1.264, 12.767], [0.83, 2.97, 9.763], [7.133, 7.325, 14.479], [4.235, 5.968, 12.34], [6.158, 0.434, 11.956], [8.574, 0.166, 7.601], [5.647, 9.565, 11.334], [7.752, 3.458, 8.166], [6.42, 7.606, 9.472], [7.232, 2.346, 9.271], [6.824, 3.336, 14.531], [5.821, 2.017, 11.971], [7.122, 0.737, 7.074], [2.515, 6.272, 5.972], [0.587, 4.054, 7.595], [2.736, 9.111, 13.071], [4.309, 2.245, 12.479], [3.454, 5.374, 10.007], [2.121, 0.061, 5.671], [1.067, 1.28, 6.006], [8.175, 5.69, 10.962], [4.037, 5.784, 5.495], [10.129, 0.573, 5.672], [2.373, 8.632, 10.379], [3.575, 5.255, 8.424], [0.416, 9.106, 7.096], [6.771, 2.604, 13.114], [7.108, 8.424, 6.675], [7.402, 5.758, 12.404], [5.492, 5.781, 6.309], [1.964, 9.177, 6.546], [6.797, 8.767, 10.539], [5.358, 8.446, 12.523], [1.657, 3.068, 8.311], [7.347, 8.009, 8.235], [3.123, 2.98, 13.346], [6.978, 6.149, 9.941], [6.373, 9.893, 6.516], [1.563, 6.246, 11.498], [2.542, 4.045, 12.267], [1.738, 9.248, 11.752], [0.985, 2.749, 5.297], [1.237, 5.369, 5.424], [8.696, 1.892, 9.883], [6.233, 7.219, 6.043], [6.572, 4.59, 5.983], [0.334, 4.105, 5.994], [8.385, 3.714, 14.675], [9.773, 7.649, 20.33], [2.384, 8.201, 23.882], [0.621, 3.268, 25.698], [4.133, 7.087, 24.169], [5.878, 5.681, 23.683], [2.017, 1.913, 17.173], [7.281, 1.147, 18.12], [7.637, 0.461, 25.634], [4.387, 1.744, 19.708], [4.129, 3.272, 25.696], [0.627, 0.458, 25.64], [4.126, 1.836, 24.171], [2.17, 6.292, 20.072], [0.633, 7.084, 24.176], [9.465, 3.035, 21.445], [7.625, 3.27, 25.693], [0.364, 4.381, 21.988], [0.503, 1.792, 22.049], [0.819, 6.876, 22.153], [6.136, 8.759, 17.242], [9.375, 4.42, 25.271], [10.3, 0.397, 13.822], [6.024, 4.236, 21.591], [2.371, 0.424, 23.686], [7.42, 0.824, 20.364], [4.118, 7.215, 18.852], [7.744, 8.028, 16.286], [2.375, 4.419, 25.271], [2.217, 8.077, 21.2], [5.877, 2.952, 23.876], [2.239, 4.949, 21.566], [4.125, 5.711, 25.637], [0.623, 1.834, 24.169], [4.139, 8.519, 25.698], [9.181, 9.051, 21.722], [7.91, 4.004, 17.626], [5.878, 4.421, 25.265], [7.632, 8.52, 25.695], [5.883, 8.204, 23.874], [5.421, 9.046, 21.66], [0.782, 9.52, 21.665], [9.376, 5.68, 23.69], [2.105, 0.687, 21.557], [7.358, 9.839, 21.841], [9.386, 9.672, 25.267], [9.386, 8.202, 23.882], [3.468, 9.635, 21.423], [6.171, 5.44, 20.016], [7.98, 7.312, 22.114], [0.638, 8.517, 25.703], [4.089, 4.417, 21.819], [2.355, 10.435, 17.753], [10.173, 8.77, 18.656], [7.628, 1.836, 24.165], [5.886, 9.669, 25.266], [8.008, 4.431, 21.972], [4.05, 7.359, 22.061], [5.88, 0.427, 23.683], [7.624, 5.713, 25.643], [7.633, 7.087, 24.17], [4.129, 0.461, 25.639], [2.374, 2.948, 23.886], [9.381, 0.427, 23.679], [2.369, 5.676, 23.687], [8.955, 9.96, 19.863], [7.918, 1.836, 22.036], [2.09, 3.555, 19.916], [9.621, 8.654, 16.692], [0.627, 5.709, 25.648], [2.384, 9.67, 25.271], [0.311, 0.007, 17.795], [9.375, 2.954, 23.877], [6.107, 2.683, 20.332], [1.976, 3.486, 18.074], [6.025, 6.801, 18.806], [3.224, 9.108, 14.893], [5.529, 0.169, 20.259], [6.05, 4.821, 14.565], [0.08, 3.784, 17.746], [4.74, 4.145, 16.386], [9.397, 4.828, 19.889], [9.351, 5.516, 17.988], [8.499, 5.618, 14.217], [6.097, 2.534, 15.779], [10.187, 6.136, 13.346], [4.369, 0.497, 17.848], [4.243, 7.324, 14.734], [6.23, 2.686, 10.524], [8.859, 6.2, 16.076], [2.454, 0.892, 19.584], [9.417, 6.745, 10.911], [10.0, 10.474, 15.732], [2.463, 6.946, 18.09], [6.046, 0.184, 16.672], [1.786, 10.138, 15.591], [3.579, 3.617, 14.768], [5.584, 5.768, 17.174], [7.938, 7.101, 18.257], [9.145, 2.096, 19.686], [0.466, 6.799, 18.007], [1.769, 8.739, 19.139], [2.843, 8.334, 16.812], [3.797, 1.764, 21.764], [9.435, 5.977, 21.525], [4.625, 10.207, 15.135], [5.485, 6.813, 13.48], [8.741, 2.427, 17.834], [2.67, 5.185, 17.248], [9.394, 1.765, 16.255], [6.118, 8.131, 20.13], [4.153, 3.197, 18.106]]}, "structure_after_r2SCAN": {"cell_angstrom": [10.5, 10.5, 31.0], "elements": "Si O Si O O O O O O Si O O Si O O O Si O O O Si O O O Si O O O O O Si O Si Si Si Si Si Si O O O O O Si Si O O O Si O O Si O Si Si O O Si O Si O O O O Si O O O O O Si O O O O Hf O O O O Hf O O Hf O Hf Hf O O O O O Hf O Hf O Hf O Hf Hf Hf O Hf O Hf O Hf O Hf O O Hf O O Hf O Hf O O O O O O Hf Hf Hf Hf O O O O Hf O O O O O O O O O Hf O O O Nb Nb Nb O O O Zr O Zr Zr O O O O O O O O Zr Nb Zr O O O O O O O O O Zr O Nb Nb O O O O", "tags": "110101100111101110000000111110101111000111001001001010011001101110010001122221121222121211112112111212122211222112112211121112211222222211112212111111111111111111111111111111111111111", "positions_angstrom": [[9.832, 2.977, 10.502], [7.953, 10.426, 15.571], [9.562, 9.841, 6.584], [0.398, 8.642, 11.999], [8.583, 8.67, 5.976], [10.241, 2.534, 12.0], [1.931, 2.176, 13.545], [3.155, 3.699, 8.14], [9.185, 4.072, 5.88], [2.974, 5.609, 11.503], [4.524, 10.135, 10.176], [1.408, 0.524, 11.539], [0.187, 7.05, 11.825], [2.905, 9.26, 7.872], [4.794, 7.838, 9.198], [8.972, 4.378, 10.618], [3.642, 9.026, 9.324], [1.441, 1.63, 7.575], [7.373, 2.01, 6.059], [2.531, 6.176, 7.589], [7.741, 3.559, 6.511], [5.068, 5.57, 7.869], [2.299, 7.861, 5.649], [6.284, 1.317, 8.331], [0.736, 1.471, 12.7], [0.82, 2.991, 9.748], [7.197, 7.611, 14.386], [4.262, 6.216, 12.305], [6.18, 0.619, 11.899], [8.574, 0.166, 7.601], [5.692, 9.74, 11.269], [7.752, 3.458, 8.166], [6.425, 7.682, 9.49], [7.216, 2.373, 9.268], [6.878, 3.622, 14.436], [5.824, 2.198, 11.938], [7.122, 0.737, 7.074], [2.515, 6.272, 5.972], [0.587, 4.054, 7.595], [2.709, 9.324, 13.045], [4.32, 2.444, 12.454], [3.505, 5.414, 10.0], [2.121, 0.061, 5.671], [1.067, 1.28, 6.006], [8.229, 5.806, 10.894], [4.037, 5.784, 5.495], [10.129, 0.573, 5.672], [2.434, 8.81, 10.381], [3.575, 5.255, 8.424], [0.416, 9.106, 7.096], [6.785, 2.84, 13.045], [7.108, 8.424, 6.675], [7.511, 5.957, 12.351], [5.492, 5.781, 6.309], [1.964, 9.177, 6.546], [6.828, 8.884, 10.508], [5.357, 8.682, 12.485], [1.657, 3.068, 8.311], [7.347, 8.009, 8.235], [3.162, 3.208, 13.338], [6.972, 6.223, 9.937], [6.373, 9.893, 6.516], [1.622, 6.463, 11.376], [2.561, 4.289, 12.293], [1.753, 9.459, 11.707], [0.985, 2.749, 5.297], [1.237, 5.369, 5.424], [8.67, 1.946, 9.923], [6.233, 7.219, 6.043], [6.572, 4.59, 5.983], [0.334, 4.105, 5.994], [8.432, 4.011, 14.575], [9.988, 8.084, 20.241], [2.602, 8.63, 23.755], [0.84, 3.697, 25.57], [4.351, 7.516, 24.042], [6.097, 6.11, 23.556], [2.176, 2.32, 17.068], [7.441, 1.55, 18.0], [7.856, 0.89, 25.507], [4.597, 2.174, 19.631], [4.347, 3.701, 25.568], [0.846, 0.888, 25.513], [4.345, 2.265, 24.044], [2.394, 6.707, 19.941], [0.851, 7.514, 24.048], [9.677, 3.463, 21.313], [7.843, 3.699, 25.566], [0.563, 4.81, 21.88], [0.708, 2.223, 21.926], [1.061, 7.285, 22.021], [6.299, 9.127, 17.125], [9.594, 4.849, 25.143], [10.399, 0.551, 13.724], [6.23, 4.737, 21.436], [2.59, 0.853, 23.558], [7.626, 1.252, 20.249], [4.301, 7.704, 18.699], [7.902, 8.427, 16.132], [2.593, 4.848, 25.143], [2.427, 8.51, 21.073], [6.095, 3.381, 23.748], [2.436, 5.373, 21.458], [4.344, 6.14, 25.51], [0.841, 2.263, 24.041], [4.358, 8.948, 25.57], [9.38, 9.491, 21.624], [8.071, 4.425, 17.494], [6.096, 4.85, 25.137], [7.851, 8.949, 25.568], [6.102, 8.633, 23.747], [5.628, 9.478, 21.535], [0.996, 9.942, 21.554], [9.594, 6.109, 23.562], [2.298, 1.113, 21.439], [7.554, 10.273, 21.726], [9.604, 10.101, 25.139], [9.605, 8.631, 23.755], [3.672, 10.065, 21.275], [6.374, 5.91, 19.855], [8.194, 7.748, 21.996], [0.856, 8.946, 25.576], [4.287, 4.815, 21.686], [2.53, 10.86, 17.674], [10.336, 9.169, 18.549], [7.847, 2.265, 24.037], [6.104, 10.098, 25.138], [8.216, 4.858, 21.84], [4.27, 7.788, 21.934], [6.099, 0.856, 23.556], [7.842, 6.142, 25.515], [7.851, 7.516, 24.042], [4.348, 0.89, 25.512], [2.592, 3.377, 23.758], [9.6, 0.856, 23.552], [2.588, 6.105, 23.56], [9.155, 10.392, 19.761], [8.153, 2.256, 21.91], [2.204, 3.966, 19.825], [9.788, 9.049, 16.575], [0.845, 6.138, 25.52], [2.603, 10.099, 25.144], [0.484, 0.403, 17.71], [9.594, 3.383, 23.75], [6.305, 3.131, 20.231], [2.114, 3.881, 17.986], [6.2, 7.283, 18.64], [3.326, 9.447, 14.831], [5.736, 0.6, 20.147], [6.097, 5.109, 14.475], [0.24, 4.204, 17.614], [4.837, 4.532, 16.312], [9.598, 5.27, 19.762], [9.523, 5.924, 17.848], [8.588, 5.916, 14.134], [6.191, 2.855, 15.721], [10.263, 6.364, 13.219], [4.546, 0.891, 17.746], [4.306, 7.597, 14.712], [6.199, 2.818, 10.465], [9.04, 6.606, 15.937], [2.642, 1.331, 19.471], [9.477, 6.853, 10.758], [10.175, 10.852, 15.664], [2.629, 7.334, 18.001], [6.178, 0.576, 16.548], [1.951, 10.554, 15.513], [3.657, 3.858, 14.735], [5.73, 6.149, 17.065], [8.135, 7.547, 18.111], [9.328, 2.539, 19.544], [0.634, 7.21, 17.9], [1.942, 9.145, 19.031], [2.961, 8.71, 16.696], [3.989, 2.186, 21.645], [9.65, 6.404, 21.404], [4.765, 10.518, 15.018], [5.512, 7.062, 13.464], [8.881, 2.833, 17.702], [2.833, 5.575, 17.146], [9.585, 2.169, 16.144], [6.325, 8.566, 20.002], [4.292, 3.603, 18.037]]}, "run_times": ["melt and quench of 2 cells with the learned potential PET-MAD, 64 runs (183 atoms): 2,606 to 5,944 s each on 4 vCPUs (AMD EPYC, Intel Xeon).", "r²SCAN relaxation, 127 runs (183 atoms): 111 to 763 s each on 16 vCPUs (AMD EPYC, Intel Xeon).", "HSE06 single point, 4 runs (183 atoms): 611 to 882 s each on 16 vCPUs (AMD EPYC, Intel Xeon)."]}